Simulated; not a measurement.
{"formula": "CaZnSi2", "space_group": "Cmcm", "property": "electric field gradients and quadrupole couplings", "method": {"name": "r²SCAN", "program": "dft", "known_error": "In our tests on 74 crystals, 83 quadrupole couplings of various elements lay typically 10% from the measured ones, and within 25% four times in five, though small ones can be far off."}, "notes": ["The gradients are for atoms at rest. Vzz is the tensor's principal value of largest size. A coupling is the size of eQVzz/h, for the isotope's tabulated quadrupole moment Q (Stone, IAEA, INDC(NDS)-0833, 2021). A site's number counts its element's sites in the structure's order."], "caution": "Some of these results are doubtful; see the notes after them.", "structure": {"cell": {"a": 4.375, "b": 17.323, "c": 4.014}, "sites": [["Ca", "4c", 0, 0.1005, 0.25], ["Zn", "4c", 0, 0.3283, 0.25], ["Si", "4c", 0, 0.4649, 0.25], ["Si", "4c", 0, 0.7532, 0.25]], "relaxed_in": "r²SCAN", "starting_structure": "a calculated one from the Alexandria database"}, "values": {"sites": {"Ca": {"Vzz_1e21_V_per_m2": -0.88, "asymmetry": 0.09, "isotope": "43Ca", "quadrupole_coupling_size_MHz": 0.873, "highest_NQR_line_MHz": 0.187}, "Zn": {"Vzz_1e21_V_per_m2": -2.28, "asymmetry": 0.36, "Vzz_axis": "along b (towards a neighbouring Si)", "isotope": "67Zn", "quadrupole_coupling_size_MHz": 6.73, "highest_NQR_line_MHz": 1.97}, "Si1": {"Vzz_1e21_V_per_m2": 2.56, "asymmetry": 0.23}, "Si2": {"Vzz_1e21_V_per_m2": -4.28, "asymmetry": 0.68}}}, "ground_state": {"method": "r²SCAN", "program": "dft", "energy_above_hull_meV_per_atom": 89, "magnetic_order": "none"}, "notes_on_the_results": {"notes": ["At Ca, Si1 and Si2, a coarser mesh of k-points may change the gradient by up to a quarter, or by 0.04 × 10²¹ V/m² where it is small."]}, "run_times": {"this_property": ["r²SCAN single point with electric field gradients, 2 runs (8 atoms): 10 s (1,200 k-points) and 24 s (2,560 k-points) on 16 vCPUs (Intel Xeon)."]}}